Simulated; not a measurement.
{"formula": "K2Ir3O9", "space_group": "I23", "property": "electric field gradients and quadrupole couplings", "method": {"name": "r²SCAN", "program": "dft", "known_error": "These runs use the DFT code's usual PAW data, as the ground state did."}, "notes": ["The gradients are for atoms at rest. Vzz is the tensor's principal value of largest size. A coupling is the size of eQVzz/h, for the isotope's tabulated quadrupole moment Q (Stone, IAEA, INDC(NDS)-0833, 2021). A site's number counts its element's sites in the structure's order.", "Spin–orbit coupling is left out, which can move the gradients at and beside Ir. In our tests it moved some heavy elements' by next to nothing, and Bi's in Bi₂Se₃ by over half.", "The gradients are those of the magnetic state, whose order, uneven filling of the orbitals or slight distortion can give a site a gradient or an asymmetry that the structure's symmetry forbids. Where it makes a site's atoms differ, the largest is given. An NQR line leaves out the hyperfine field of that order, which would split it.", "The gradient at Ir depends on how its open d shell is filled, which spin–orbit coupling, left out here, can change. In our tests on four salts of Fe with nearly degenerate d orbitals, the splittings were mostly 1.6 to 3 times too large.", "The remaining notes are on the crystal's structure and ground state.", "Without a U, r²SCAN can turn an insulating oxide or halide with moments into a metal.", "The magnetic orders were compared without spin–orbit coupling, which is strong on Ir, and can change which is lowest.", "r²SCAN can give a metal moments that are too large, or that the real one lacks, and can choose the wrong order."], "caution": "Some of these results are doubtful; see the notes after them.", "structure": {"cell": {"a": 9.391}, "sites": [["K", "8c", 0.1716, 0.1716, 0.1716], ["Ir", "12e", 0.3403, 0.5, 0], ["O", "12d", 0.3642, 0, 0], ["O", "24f", 0.0072, 0.3483, 0.7032]], "relaxed_in": "r²SCAN", "starting_structure": "a guess, made by putting other elements into another crystal's structure, and relaxing or resizing it with learned potentials"}, "values": {"sites": {"K": {"Vzz_1e21_V_per_m2": 3.59, "asymmetry": 0.0, "isotope": "39K", "quadrupole_coupling_size_MHz": 5.23, "highest_NQR_line_MHz": 2.62}, "Ir": {"Vzz_1e21_V_per_m2": -20.7, "asymmetry": 0.64, "Vzz_axis": "along ⟨100⟩", "isotope": "191Ir", "quadrupole_coupling_size_MHz": 409, "highest_NQR_line_MHz": 218}, "O1": {"Vzz_1e21_V_per_m2": -7.11, "asymmetry": 1.0, "isotope": "17O", "quadrupole_coupling_size_MHz": 4.4, "highest_NQR_line_MHz": 1.16}, "O2": {"Vzz_1e21_V_per_m2": 8.27, "asymmetry": 0.11, "isotope": "17O", "quadrupole_coupling_size_MHz": 5.12, "highest_NQR_line_MHz": 1.53}}}, "ground_state": {"method": "r²SCAN", "program": "dft", "energy_above_hull_meV_per_atom": 0, "magnetic_order": "antiferromagnetic"}, "notes_on_the_results": {"notes": ["By Löwdin's projections in the DFT code, Ir's d orbitals hold 6.73 electrons, and dxy + dx²−y² − (dxz + dyz)/2 − dz² is −0.19, with z along the axis of Vzz. These counts move charge from anions to cations, so they compare only between sites with like neighbours, and to about 0.03 electron. A positive imbalance makes Vzz more positive, but uneven p orbitals, which aren't counted, often outweigh it.", "The gradient at Ir is less sure than the known error says.", "At K, O1 and O2, a coarser mesh of k-points may change the gradient by up to a quarter, or by 0.04 × 10²¹ V/m² where it is small.", "Where the asymmetry is near 1, Vzz's sign and axis say little.", "The remaining notes are on the crystal's structure and ground state.", "Spin–orbit coupling takes the ground state's density of states at the Fermi level from 0.23 to 0.33 per eV per atom."]}, "run_times": {"this_property": ["r²SCAN single point with electric field gradients (56 atoms, 128 k-points, spin-polarised): 1.8 min on 16 vCPUs (Intel Xeon).", "r²SCAN single point with electric field gradients on a coarser k-mesh as a check (56 atoms, 5×5×5 k-mesh, spin-polarised): 74 s on 16 vCPUs (Intel Xeon).", "r²SCAN single point (56 atoms, 108 k-points, spin-polarised): 3.2 min on 16 vCPUs (Intel Xeon).", "Together these used 1.7 vCPU-hours."]}}